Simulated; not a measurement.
{"title": "Cl• breaking the Si–Si back bond of (*Si)(*SiH)₂SiCl, on Si(110), with one H on each top Si atom", "sort": "a radical's attack on a back bond", "process": "chemical etching, by neutral molecules or atoms in a vacuum, with no ions, light or solvent", "equation": "(*Si)(*SiH)₂SiCl + Cl(g) → (*SiH)₂SiCl₂ + *Si•", "notation": "A star marks an atom that is bound to the rest of the solid, a dot a dangling bond, and (g) one molecule or atom in the gas.", "surface": "Si(110), with one H on each top Si atom. On the reacting Si atom, Cl took the place of H.", "molecules": ["Cl, chlorine atom"], "series": [{"series": "A radical breaks one of a surface atom's bonds (the etchant: Cl; the surface: Si(110), with one H on each top Si atom; the site: 1; the atom's end groups: Cl; the atom's bonds to the solid: 3; the atom that the radical attacks: the reacting one; the kind of bond: one to the solid)", "what_changes": "the bond", "here": "to *Si (a back bond)"}, {"series": "A radical breaks one of a surface atom's bonds (the etchant: Cl; the atom's end groups: Cl; the atom's bonds to the solid: 3; the atom that the radical attacks: the reacting one; the kind of bond: one to the solid)", "what_changes": "the surface and its site, and where an atom has unlike bonds the one that breaks", "here": "Si(110), with one H on each top Si atom; site 1; (*Si)(*SiH)₂SiCl; bond to *Si (a back bond)"}, {"series": "A radical breaks one of a surface atom's bonds (the etchant: Cl; the surface: Si(110), with one H on each top Si atom; the site: 1; the atom's end groups at first: Cl; the atom that the radical attacks: the reacting one; the kind of bond: one to the solid; the earlier steps' gas: HCl)", "what_changes": "the number of earlier steps on that atom, and where an atom has unlike bonds the one that breaks", "here": "0, (*Si)(*SiH)₂SiCl, bond to *Si (a back bond)"}, {"series": "A radical breaks one of a surface atom's bonds (the etchant: X; the surface: Si(110), with one H on each top Si atom; the site: 1; the bond: to *Si (a back bond); the atom's end groups: X; the atom's bonds to the solid: 3; the atom that the radical attacks: the reacting one)", "what_changes": "the halogen X", "here": "Cl"}], "method": {"slab": "The slab was cut from the bulk crystal, with 5 atomic layers and an H-capped back. The lowest layer and its H are held. For this record DFT relaxed all but the 24 held atoms of the slab's 84 (Si₆₀H₂₃Cl), in a periodic cell of 11.53 by 10.87 Å at 90° (1.25 nm²) that is 25 Å high.", "dft": "Plane-wave PAW DFT, with a cutoff of 510 eV (around which the plane waves fade out), a 2×2 mesh of k-points shifted from Γ by 0.5 and 0.5 of a step, Gaussian smearing of 0.01 eV and a dipole correction. Each gas is one molecule in a box, at the same cutoff. Structures were converged on r²SCAN+rVV10's own forces, to 0.03 eV/Å unless a doubt says otherwise, by our optimiser, in which a learned potential only chooses the next point. Each energy is then a single point with a search for lower electronic states, magnetic ones included. The values in HSE06-D3(BJ), rev-vdW-DF2 and RPBE are such single points on r²SCAN+rVV10's structures, and not those methods' own minima or saddles. RPBE has no dispersion term, so can put a state that dispersion binds, as it does a large adsorbed molecule, far too high.", "search": "Paths were searched with the potential PET-MAD (PET-MAD-S 1.6, learned from r²SCAN without spin), with D3(BJ) added. From 1 choice of reacting atoms it relaxed 80 poses with the bonds half made, tried to climb from 1 of them to saddles, and drove the bonds from 10 other starts, and found 10 paths, repeats included. One of the lowest paths was then tried in DFT. A lower path, or another reaction altogether, may exist. Any barrier between the gas and the path's start wasn't searched for in DFT. Beside those counts, a second search from 21 new starts, with another learned potential, offered DFT one further path. Paths that begin after some other reaction were refused. The lowest product was also sought by a second search, from new starts.", "clusters": "A value “on a cluster” is the slab's in HSE06-D3(BJ), plus the named method's less HSE06-D3(BJ)'s on H15Cl2Si7, which is cut from each structure around the reacting atoms, with H on its 13 cut bonds. A gas is its own cluster. Those runs are the DFT code's, all-electron and scalar-relativistic, with the functionals in x2c-TZVPPall with added diffuse functions, and with no counterpoise correction. CCSD(T) is on restricted Hartree–Fock orbitals, with a frozen core and frozen natural orbitals, in x2c-TZVPPall, and MP2 adds the step to x2c-QZVPPall with diffuse functions, without extrapolating. Whatever the cluster leaves out, such as most of a molecule's binding by dispersion, stays the hybrid's. As a test of the cut, the change from r²SCAN+rVV10 to HSE06-D3(BJ) in the reaction energy differs by 0.04 eV between cluster and slab, or 2% of that value.", "zero_point_terms": "They are harmonic, from the vibrations of 11 atoms at and around the reacting bonds, with all the others held.", "warnings": "The optimiser's points go through the program's interface for dynamics, which can warn of a trajectory's energy whenever the search jumps to an unrelated structure. A real change of electronic state at a given structure shows against its single point, and is then listed as a doubt."}, "known_errors": ["For five abstractions of H from silanes and germane by H or Br atoms in the gas, whose measured activation energies are 0.03 to 0.22 eV, r²SCAN+rVV10 and HSE06-D3(BJ) gave no barrier, and CCSD(T) on r²SCAN+rVV10's paths was 67% too low, so all missed our mark. The highest step of one atom's removal didn't predict the measured activation energies of eight whole etches of Si and SiO₂, and missed our mark. Three of those, all by halogens or their atoms, had a stage for which no path to a stable product was found, and the other five were off by 0.8 eV on average (about 80%).", "In a random 44 steps with a whole barrier, a harder search from another seed moved that by a mean 0.04 eV (3%), and lowered no highest saddle by over 0.05 eV, but in two it found only a barrier 0.3 or 0.5 eV (5 or 48%) higher. Of eight with a partial or stray path, it lowered one by 1.05 eV (75% of those barriers' mean). Of 11 with no barrier, it gave a saddle in one. ", "Energies are electronic ones, extrapolated to no smearing, with no zero-point, thermal or entropy terms and no spin–orbit coupling. They hold for this slab and coverage, and the slab's size wasn't varied for this case."], "doubts": ["Semilocal DFT spreads an unpaired electron too widely, which usually lowers a radical's barriers, and can remove them.", "Spin–orbit coupling is left out. It lowers a free halogen atom more than a bound one, so energies from the gas are too low, slightly for Cl and most for I."], "reacting_bonds": {"mechanism_searched": "The radical binds to the reacting Si atom, and the bond parts. An attack on the bond's other atom is another step.", "site_and_mechanism": "directly", "bonds_to_form": ["Si49–Cl85"], "bonds_to_break": ["Si49–Si46"]}, "outcome": "No barrier was found along this path. DFT followed it downhill to the reacted state. It starts 0.37 eV below the reactants apart, with the gas's nearest atom 3.5 Å from one of the surface's.", "values": [{"quantity": "barrier from the path's start to its end", "definition": "No saddle was found, in r²SCAN+rVV10. The other methods didn't test that.", "eV": {"r²SCAN+rVV10": 0.0}}, {"quantity": "reaction energy", "definition": "The energy of the path's end less that of the reactants apart. It's negative where the step releases energy. The product is the minimum in which this path ends, and may not be the lowest.", "eV": {"r²SCAN+rVV10": -1.73, "CCSD(T) on a cluster": -1.51, "HSE06-D3(BJ)": -1.66, "rev-vdW-DF2": -1.7, "RPBE": -1.37, "ωB97M-V on a cluster": -1.67}, "agreement": "The slab's 3 methods with dispersion agree on the sign, and span 0.07 eV, or 4% of r²SCAN+rVV10's value. RPBE, without dispersion, has the same sign as r²SCAN+rVV10.", "zero_point_term_to_add_eV": {"r²SCAN+rVV10": 0.03}}], "notes": ["A separate search over sites and conformers found no product of this equation alone that lies more than 0.05 eV below this path's."], "states": {"about": "All of these are r²SCAN+rVV10's, unless a key names another method. An atom's number is its place in the cell, and a bonded neighbour is any atom within about 1.3 times the sum of the covalent radii, which at a saddle can be a mere contact. Energies count from the surface before the step, with any arriving gas far away. Stiff vibrations are the harmonic ones above 1300 cm⁻¹, of the atoms around the reacting bonds alone. Bader's charges are left out where their basins were doubtful, and on a slab with covalent bonds between like atoms, where their signs can mislead. Löwdin's are on another scale, and are too positive by the electrons that their orbitals miss, as their mean shows. Atoms' moments are Hirshfeld's. A slab's gap and edges are those of the whole thin slab at its k-points, surface states and underside included, so they aren't the material's own. Those points omit Γ, so they can overstate even the slab's gap, and serve only to compare states. The dipole is the whole cell's, and is positive where its positive end is on top.", "in_order": [{"state": "the surface before the step", "is": "a minimum", "lengths_Å": {"Si49–Si46": 2.35}, "stiff_vibrations_per_cm": [2154, 2155], "bonded_neighbours_Å": {"Si46": "Si49 2.35, Si37 2.36, Si39 2.36, Si28 2.36", "Si49": "Cl84 2.09, Si56 2.34, Si58 2.34, Si46 2.35"}, "loewdin_charges_e": {"Si46": 0.01, "Si49": 0.37, "mean of all atoms": 0.04}, "gap_eV": {"r²SCAN+rVV10": 2.07, "HSE06-D3(BJ)": 2.51}, "band_edges_from_the_vacuum_eV": {"r²SCAN+rVV10": {"highest_filled": -5.46, "lowest_empty": -3.39}, "HSE06-D3(BJ)": {"highest_filled": -5.7, "lowest_empty": -3.19}}, "dipole_e_Å": -0.11}, {"state": "the arriving gas", "is": "an atom of Cl", "bonded_neighbours_Å": {"Cl85": "none"}, "loewdin_charges_e": {"Cl85": 0.01, "mean of all atoms": 0.01}, "moments_muB": {"molecule": 1.0, "Cl85": 1.0}}, {"state": "the path's start", "is": "no minimum, but the point from which DFT's free relaxation began, as the potential's search placed it", "energy_eV": -0.37, "lengths_Å": {"Si49–Cl85": 4.44, "Si49–Si46": 2.36}}, {"state": "the path's end", "is": "a minimum", "energy_eV": -1.73, "lengths_Å": {"Si49–Cl85": 2.07, "Si49–Si46": 3.81}, "stiff_vibrations_per_cm": [2149, 2150], "bonded_neighbours_Å": {"Si46": "Si28 2.33, Si39 2.34, Si37 2.34", "Si49": "Cl84 2.07, Cl85 2.07, Si56 2.36, Si58 2.36", "Cl85": "Si49 2.07"}, "loewdin_charges_e": {"Si46": 0.01, "Si49": 0.65, "Cl85": -0.24, "mean of all atoms": 0.04}, "moments_muB": {"cell": 1.0, "Si46": 0.52}, "gap_eV": {"r²SCAN+rVV10": 1.13, "HSE06-D3(BJ)": 1.48}, "dipole_e_Å": -0.23}]}, "structures": {"about": "Positions in Å of the reacting groups and the atoms that hold them, with the vacuum along +z. The minima and saddles are r²SCAN+rVV10's. The slab is periodic in its plane, so two bonded atoms may be printed a cell apart.", "the path's start": "Si28 5.76 4.07 11.06; Si37 3.84 1.35 13.00; Si39 7.69 1.35 13.00; Si46 5.77 2.72 13.00; Si49 5.76 4.14 14.88; Si56 3.83 5.45 14.89; Si58 7.70 5.45 14.89; Cl84 5.77 3.02 16.64; Cl85 5.75 5.78 19.01", "the path's end": "Si28 5.77 4.08 11.03; Si37 3.84 1.35 12.99; Si39 7.69 1.35 12.99; Si46 5.77 2.67 12.89; Si49 5.77 4.94 15.95; Si56 3.72 5.61 14.98; Si58 7.81 5.61 14.98; Cl84 5.77 2.90 16.37; Cl85 5.77 5.85 17.81"}, "run_times": ["r²SCAN+rVV10 relaxation, with the learned potential PET-MAD choosing the steps, 5 runs (84 to 85 atoms): 52 to 1,748 s each on 16 vCPUs (AMD EPYC, Intel Xeon).", "r²SCAN+rVV10 single point, with a search for lower electronic states, 7 runs (84 to 85 atoms): 107 to 402 s each on 16 vCPUs (AMD EPYC, Intel Xeon).", "search for the step's paths with the learned potential PET-MAD and D3(BJ) (85 atoms): 184 s on 16 vCPUs (AMD EPYC).", "starts for a second search with the learned potential PET-MAD and D3(BJ) (85 atoms): 107 s on 8 vCPUs (Intel Xeon).", "searches for saddles and their ends with a learned potential, and not DFT (85 atoms): 103 s on one shared H100.", "single points on a second search's paths with the learned potential PET-MAD and D3(BJ) (85 atoms): 55 s on 4 vCPUs (AMD EPYC).", "r²SCAN+rVV10 relaxation of a molecule in the DFT code, with the learned potential PET-MAD choosing the steps (1 atoms): 75 s on 8 vCPUs (AMD EPYC).", "r²SCAN+rVV10 single point of a molecule in the DFT code, with a search for lower electronic states (1 atoms): 127 s on 8 vCPUs (AMD EPYC).", "r²SCAN+rVV10 search for saddles and their ends in the DFT code, with the learned potential PET-MAD choosing the steps (85 atoms): 1,994 s on 16 vCPUs (Intel Xeon).", "search for the lowest product with the learned potential PET-MAD and D3(BJ) (85 atoms): 143 s on 16 vCPUs (AMD EPYC).", "first guesses at the step's saddles with the learned potential PET-MAD and D3(BJ) (85 atoms): 136 s on 16 vCPUs (AMD EPYC).", "relaxations with a learned potential, and not DFT (85 atoms): 9 s on one shared H100.", "checks of the proposed structures with the learned potential PET-MAD and D3(BJ) (85 atoms): 19 s on 8 vCPUs (AMD EPYC).", "rev-vdW-DF2 single point of a molecule in the DFT code, with a search for lower electronic states (1 atoms): 102 s on 8 vCPUs (AMD EPYC).", "RPBE single point of a molecule in the DFT code, with a search for lower electronic states (1 atoms): 35 s on 8 vCPUs (AMD EPYC).", "HSE06-D3(BJ) single point of a molecule in the DFT code, with a search for lower electronic states (1 atoms): 33 s on 8 vCPUs (AMD EPYC).", "rev-vdW-DF2 single point, with a search for lower electronic states, 2 runs (84 to 85 atoms): 61 to 94 s each on 16 vCPUs (AMD EPYC, Intel Xeon).", "RPBE single point, with a search for lower electronic states, 2 runs (84 to 85 atoms): 40 to 262 s each on 16 vCPUs (AMD EPYC, Intel Xeon).", "HSE06-D3(BJ) single point, with a search for lower electronic states, 2 runs (84 to 85 atoms): 13 to 14 s each on one H100.", "r²SCAN+rVV10 force constants by finite differences in the DFT code, 2 runs (84 to 85 atoms): 563 to 1,777 s each on 16 vCPUs (AMD EPYC).", "r²SCAN+rVV10 force constants by finite differences in the DFT code (1 atoms): 80 s on 8 vCPUs (AMD EPYC).", "single points of a molecule or a capped cluster in HSE06-D3(BJ), ωB97M-V, r²SCAN+rVV10, in a triple-zeta basis, in the DFT code, 3 runs (1 to 24 atoms): 4 to 56 s each on 8 vCPUs (AMD EPYC, Intel Xeon).", "CCSD(T) of a molecule or a capped cluster in a triple-zeta basis, with MP2 in a quadruple-zeta one, in the DFT code (23 atoms): 201 s on 16 vCPUs (Intel Xeon).", "CCSD(T) of a molecule or a capped cluster in a triple-zeta basis, with MP2 in a quadruple-zeta one, in the DFT code (1 atoms): 3 s on 8 vCPUs (AMD EPYC).", "CCSD(T) of a molecule or a capped cluster in a triple-zeta basis, with MP2 in a quadruple-zeta one, in the DFT code (24 atoms): 264 s on 32 vCPUs (AMD EPYC)."]}